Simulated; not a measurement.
{"formula": "La2VN2", "space_group": "C2/m", "property": "plasma frequency and Fermi velocity", "method": {"name": "r²SCAN", "program": "The DFT code and BoltzTraP2 26.3.1", "known_error": "In our tests on 28 metals, its plasma frequencies missed the measured ones by 13% in the median and were mostly too high, most of all in the magnets Fe and FeSn, at 1.7 and 2.6 times the measured."}, "notes": ["BoltzTraP2 interpolated the bands from 3588 irreducible k-points. The sums over the Fermi surface are at 300 K, without spin–orbit coupling. The plasma frequency is Drude's, unscreened. All electrons are taken to have one mean free path λ, which isn't calculated. Correlations that make electrons heavier are left out.", "These are the figures of the magnetic order that is given, and can change much with that order."], "caution": "The crystal's structure or ground state is in some doubt; see the notes after the results.", "values": {"plasma_frequency_eV": 2.32, "rms_fermi_velocity_1e5_m_per_s": 2.61, "resistivity_times_mean_free_path_1e-16_ohm_m2": 26.0, "lowest_plasma_frequency_eV": 1.86, "highest_plasma_frequency_eV": 2.77, "resistivity_times_mean_free_path_along_best_axis_1e-16_ohm_m2": 19.7, "resistivity_times_mean_free_path_along_worst_axis_1e-16_ohm_m2": 39.5}, "structure": {"cell": {"a": 11.24, "b": 5.416, "c": 6.717, "beta": 120.24}, "sites": [["La", "4i", 0.0395, 0, 0.2928], ["La", "4i", 0.3191, 0, 0.8707], ["V", "4i", 0.3647, 0, 0.3726], ["N", "4i", 0.1879, 0, 0.1112], ["N", "4i", 0.4963, 0, 0.7075]], "relaxed_in": "r²SCAN", "starting_structure": "a calculated one from the Alexandria database"}, "ground_state": {"method": "r²SCAN", "program": "dft", "energy_above_hull_meV_per_atom": 55, "magnetic_order": "antiferromagnetic", "kind_of_order_is_decided_in_this_method": false}, "notes_on_the_results": {"notes": ["The plasma frequency is 2.77 eV along b, 2.24 at 6° from a and 1.86 at 6° from the normal to the ab plane, with a root mean square of 2.32. On their own k-mesh, these sums have 0.53 states per eV and atom at the Fermi level.", "The resistivity times λ is 19.7 × 10⁻¹⁶ Ω m² along b, 25.6 along a and 39.5 normal to the ab plane, with a harmonic mean of 26.0.", "The remaining notes are on the crystal's structure and ground state.", "The magnetic order is undecided, since the lowest states are too close to rank with confidence. DFT often gives a metal weak moments that the real one lacks, so this one's may not be real."]}, "run_times": {"this_property": ["r²SCAN single point with band energies, 17 runs (20 atoms, 288 k-points, spin-polarised): from 86 s (bands at 69 k-points) to 3.0 min (bands at 513 k-points) on 16 vCPUs, summing to 41 min.", "BoltzTraP2, band interpolation and Boltzmann transport, 4 runs (20 atoms, 20 bands): from 5 s (69 irreducible k-points) to 15 s (1,320 irreducible k-points) on 4 vCPUs (AMD EPYC), summing to 31 s.", "BoltzTraP2, band interpolation and Boltzmann transport (20 atoms, 20 bands, 3,588 irreducible k-points): 40 s on 32 vCPUs (AMD EPYC).", "Together these used 11 vCPU-hours."]}}